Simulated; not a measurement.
{"formula": "ScZrTe4", "space_group": "P2/m", "property": "Bader charges", "method": {"name": "r²SCAN+rVV10, with Bader's analysis of the density", "program": "our DFT code", "known_error": "In our tests on over 100 crystals, our DFT code's and VASP's mean charges of an element differed by 0.01 e in the median, and by about 0.3 e at most, in perchlorates, where our DFT code's match a calculation with all the electrons."}, "notes": ["A Bader charge is not an oxidation state: in a salt it's usually smaller, and in an alloy it also counts how the atoms share the space.", "Our own script averages the atoms' charges, and gives any maximum of the density on a bond between two like atoms of a non-metal or metalloid to those atoms.", "Electrons between the atoms, as in an electride, count as an atom's unless the density has a maximum there.", "The values leave out spin–orbit coupling."], "structure": {"cell": {"a": 6.651, "b": 3.987, "c": 6.912, "beta": 90.09}, "sites": [["Sc", "1a", 0, 0, 0], ["Zr", "1f", 0, 0.5, 0.5], ["Te", "2m", 0.2652, 0, 0.3342], ["Te", "2n", 0.2627, 0.5, 0.8325]], "relaxed_in": "r²SCAN+rVV10", "starting_structure": "a calculated one from the Alexandria database"}, "values": {"mean_charges_e": {"Sc": 1.63, "Zr": 1.75, "Te": -0.85}, "mean_basin_volumes_Å3": {"Sc": 11.5, "Zr": 15.0, "Te": 39.2}}, "ground_state": {"method": "r²SCAN+rVV10", "program": "our DFT code", "energy_above_hull_meV_per_atom": 62, "magnetic_order": "none"}, "repeats": [{"of": "Bader's analysis", "report": ["The program critic2 divided VASP's r²SCAN+rVV10 density of our DFT code's structure among the atoms by Bader's method.", "Bader charges, in e, as each element's mean: Sc +1.60, Zr +1.71 and Te −0.83."]}], "run_times": {"this_property": ["Our DFT code, r²SCAN+rVV10 single point with Bader charges (6 atoms, 480 k-points): 14 s on 16 vCPUs (AMD EPYC)."]}}